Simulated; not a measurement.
{"formula": "C24H19NO5S", "space_group": "P1", "property": "relaxed structure and formation energy", "method": {"name": "r²SCAN+rVV10", "program": "dft", "known_error": "On molecular and organic crystals with hydrogen in our tests, none with a Hubbard U, it put 14 formation energies 0.1 eV per atom below their measured enthalpies, and made volumes 5% too small, on average. Its competing phases and elements may have used any of our builds. Put on one zero, their energies agreed within 0.13 meV per atom in nine of ten, but about one magnetic run in fifty ended in another state."}, "notes": ["The hull is built from a list of measured and predicted phases of these elements, in the same method. Most of those were relaxed by a learned potential and then loosely by DFT, which in a few left the potential's cell as it was.", "The formation energy leaves out zero-point energy, which matters with so much hydrogen.", "The cohesive energy is relative to free atoms, and not to free molecules.", "An organic compound can lie far above the hull and still keep, since its bonds change only over high barriers.", "The groups are judged by their atoms' distances, and leave out bonds to metals.", "A label such as C1 counts that element's sites, in the structure's order.", "The formation energy is relative to graphite, H₂ molecules, O₂ molecules, N₂ molecules and orthorhombic S₈.", "Our list of phases has no other structure of this formula, so none was compared.", "In a crystal of molecules, the gap in r²SCAN+rVV10 was typically 35 to 45% narrower than by G₀W₀ in our tests."], "structure": {"cell": {"a": 5.606, "b": 8.32, "c": 10.769, "alpha": 82.67, "beta": 80.82, "gamma": 75.78}, "sites": [["C", "1a", 0, 0, 0], ["C", "1a", 0.0187, 0.5561, 0.0834], ["C", "1a", 0.0308, 0.9019, 0.7955], ["C", "1a", 0.25, 0.9215, 0.0073], ["C", "1a", 0.2777, 0.8218, 0.8024], ["C", "1a", 0.2939, 0.0551, 0.1934], ["C", "1a", 0.3248, 0.2534, 0.7833], ["C", "1a", 0.3738, 0.9363, 0.1124], ["C", "1a", 0.3857, 0.8291, 0.9083], ["C", "1a", 0.4232, 0.0663, 0.2979], ["C", "1a", 0.4209, 0.1991, 0.6663], ["C", "1a", 0.6196, 0.2698, 0.6091], ["C", "1a", 0.6629, 0.4721, 0.2746], ["C", "1a", 0.6724, 0.3771, 0.6835], ["C", "1a", 0.6759, 0.426, 0.1536], ["C", "1a", 0.7583, 0.9406, 0.4109], ["C", "1a", 0.8088, 0.6108, 0.4332], ["C", "1a", 0.8286, 0.5602, 0.301], ["C", "1a", 0.8468, 0.4838, 0.6548], ["C", "1a", 0.8531, 0.4687, 0.0574], ["C", "1a", 0.8924, 0.7661, 0.439], ["C", "1a", 0.8921, 0.9896, 0.8951], ["C", "1a", 0.9845, 0.4886, 0.52], ["C", "1a", 1.0077, 0.6005, 0.2047], ["H", "1a", 0.0535, 0.3662, 0.4849], ["H", "1a", 0.1364, 0.6702, 0.2234], ["H", "1a", 0.1539, 0.5928, 0.0086], ["H", "1a", 0.1271, 0.1528, 0.185], ["H", "1a", 0.1726, 0.2184, 0.8469], ["H", "1a", 0.3847, 0.7531, 0.7251], ["H", "1a", 0.3462, 0.1146, 0.6236], ["H", "1a", 0.548, 0.8461, 0.1231], ["H", "1a", 0.5778, 0.7649, 0.9138], ["H", "1a", 0.5201, 0.442, 0.3482], ["H", "1a", 0.5428, 0.3603, 0.134], ["H", "1a", 0.6162, 0.9807, 0.4899], ["H", "1a", 0.6161, 0.6241, 0.477], ["H", "1a", 0.7172, 0.2465, 0.5158], ["H", "1a", 0.6986, 0.0491, 0.8906], ["H", "1a", 0.8877, 1.0229, 0.3943], ["H", "1a", 0.8588, 0.4386, 0.9617], ["H", "1a", 0.8894, 0.0668, 0.0776], ["H", "1a", 0.9456, 0.8933, 0.714], ["O", "1a", 0.1937, 0.5587, 0.5154], ["O", "1a", 0.2404, 0.8247, 0.4986], ["O", "1a", 0.3492, 0.1698, 0.3741], ["O", "1a", 0.6388, 0.9495, 0.3017], ["O", "1a", 0.8714, 0.5761, 0.7291], ["N", "1a", 0.1045, 0.7359, 0.4819], ["S", "1a", 0.4727, 0.3904, 0.8236]], "relaxed_in": "r²SCAN+rVV10", "before_relaxation": {"source": "a measured one from the Crystallography Open Database", "space_group": "P1", "cell": {"a": 5.737, "b": 8.686, "c": 10.931, "alpha": 83.07, "beta": 79.96, "gamma": 75.07}, "sites": [["C", "1a", 0, 0, 0], ["C", "1a", 0.0039, 0.5531, 0.0827], ["C", "1a", 0.0318, 0.9033, 0.7984], ["C", "1a", 0.2435, 0.9215, 0.0072], ["C", "1a", 0.2705, 0.8248, 0.8076], ["C", "1a", 0.2875, 0.0451, 0.1937], ["C", "1a", 0.3395, 0.2543, 0.7784], ["C", "1a", 0.3624, 0.9315, 0.113], ["C", "1a", 0.3741, 0.8305, 0.9096], ["C", "1a", 0.4078, 0.0527, 0.2989], ["C", "1a", 0.428, 0.2012, 0.6665], ["C", "1a", 0.6224, 0.265, 0.6019], ["C", "1a", 0.6593, 0.4722, 0.2659], ["C", "1a", 0.6635, 0.3756, 0.6758], ["C", "1a", 0.6777, 0.4296, 0.1463], ["C", "1a", 0.7206, 0.9193, 0.4148], ["C", "1a", 0.788, 0.6025, 0.4275], ["C", "1a", 0.8128, 0.5567, 0.2953], ["C", "1a", 0.8335, 0.479, 0.6454], ["C", "1a", 0.8507, 0.4691, 0.0545], ["C", "1a", 0.8618, 0.7533, 0.435], ["C", "1a", 0.8999, 0.9902, 0.8967], ["C", "1a", 0.9632, 0.4868, 0.5104], ["C", "1a", 0.988, 0.5946, 0.2011], ["H", "1a", 0.0156, 0.3802, 0.4795], ["H", "1a", 0.0966, 0.6492, 0.2185], ["H", "1a", 0.1206, 0.5824, 0.0203], ["H", "1a", 0.1485, 0.125, 0.1816], ["H", "1a", 0.2153, 0.2193, 0.8318], ["H", "1a", 0.3634, 0.7663, 0.7424], ["H", "1a", 0.3672, 0.1283, 0.6335], ["H", "1a", 0.502, 0.8522, 0.1253], ["H", "1a", 0.5337, 0.773, 0.9141], ["H", "1a", 0.5415, 0.4433, 0.3279], ["H", "1a", 0.5714, 0.3736, 0.1284], ["H", "1a", 0.5965, 0.9475, 0.4863], ["H", "1a", 0.619, 0.6127, 0.4681], ["H", "1a", 0.7087, 0.2387, 0.5239], ["H", "1a", 0.7383, 0.0436, 0.8927], ["H", "1a", 0.8274, 0.9917, 0.4042], ["H", "1a", 0.8646, 0.4396, 0.974], ["H", "1a", 0.9063, 0.0587, 0.0649], ["H", "1a", 0.9621, 0.898, 0.7288], ["O", "1a", 0.166, 0.555, 0.5026], ["O", "1a", 0.1983, 0.8128, 0.4938], ["O", "1a", 0.3386, 0.1528, 0.3724], ["O", "1a", 0.6089, 0.9327, 0.3057], ["O", "1a", 0.8591, 0.5664, 0.7176], ["N", "1a", 0.0682, 0.7244, 0.4756], ["S", "1a", 0.4721, 0.3897, 0.8143]]}}, "values": {"formation_energy_eV_per_atom": -0.099, "energy_above_hull_meV_per_atom": 296, "cohesive_energy_eV_per_atom": 5.13, "band_gap_eV": 2.72, "gap_is_direct": false, "least_direct_gap_eV": 2.8, "density_g_per_cm3": 1.5, "volume_Å3_per_atom": 9.57, "magnetic_order": "none", "covalent_groups_of_non_metals_per_formula_unit": {"C24H19NO5S": 1}, "dimensions_of_bonding": 0, "is_polar": true, "nearest_neighbours_Å": {"C–H": 1.08, "C–O": 1.22, "O–N": 1.23, "C–N": 1.3, "C–C": 1.35, "C–S": 1.7}, "neighbours": {"C1, C2, C3, C5, C6, C8, C9, C11, C12, C13, C15, C20, C22 and C24": "1 H at 1.08 to 1.09 Å and 2 C at 1.35 to 1.46 Å (C–C–C 112 to 125°)", "C4 and C18": "3 C at 1.39 to 1.52 Å", "C7": "1 H at 1.08 Å, 1 C at 1.38 Å and 1 S at 1.70 Å (C–C–S 113°)", "C10": "2 O at 1.22 and 1.35 Å and 1 C at 1.46 Å", "C14": "2 C at 1.38 and 1.45 Å (130° apart) and 1 S at 1.73 Å", "C16": "2 H at 1.09 Å (109° apart), 1 O at 1.43 Å and 1 C at 1.48 Å (O–C–C 108°)", "C17": "1 H at 1.09 Å and 3 C (1 at 1.49, 1 at 1.52 and 1 at 1.56 Å)", "C19": "1 O at 1.22 Å and 2 C at 1.45 and 1.53 Å", "C21": "1 N at 1.30 Å and 2 C at 1.48 and 1.49 Å", "C23": "1 H at 1.09 Å, 1 O at 1.42 Å and 2 C at 1.53 and 1.56 Å", "H1, H2, H3, H4, H5, H6, H7, H8, H9, H10, H11, H12, H13, H14, H15, H16, H17, H18 and H19": "1 C at 1.08 to 1.09 Å", "O1": "1 C at 1.42 Å and 1 N at 1.45 Å (C–O–N 105°)", "O2": "1 N at 1.23 Å", "O3 and O5": "1 C at 1.22 Å", "O4": "2 C at 1.35 and 1.43 Å (115° apart)", "N": "2 O at 1.23 and 1.45 Å and 1 C at 1.30 Å", "S": "2 C at 1.70 and 1.73 Å (92° apart)"}, "lowest_mixture_of_other_formulas": [{"formula": "C", "share_of_atoms": 0.455}, {"formula": "H2O", "space_group": "R-3", "share_of_atoms": 0.3, "formation_energy_eV_per_atom": -1.067, "structure_is_from": "the Materials Project"}, {"formula": "CH4", "space_group": "I-43m", "share_of_atoms": 0.125, "formation_energy_eV_per_atom": -0.258, "structure_is_from": "the Materials Project"}, {"formula": "(NH4)2S", "space_group": "Fm-3m", "share_of_atoms": 0.083, "formation_energy_eV_per_atom": -0.377, "structure_is_from": "OQMD"}, {"formula": "(NH4)2S5", "space_group": "P2_1/c", "share_of_atoms": 0.037, "formation_energy_eV_per_atom": -0.3, "structure_is_from": "the Materials Project"}], "energy_above_that_mixture_meV_per_atom": 296}, "measured": ["Measured at 298 K: a = 5.737 Å, b = 8.686 Å, c = 10.931 Å, α = 83.07°, β = 79.96° and γ = 75.07° (An et al., Organic letters, 2013; COD 1508882). The relaxed volume is 7.4% smaller. In the measured cell, the relaxed fractional coordinates put every atom but H within 0.23 Å of its measured place, and every H within 0.40 Å. A measured place of H is often rough, above all where it was found with X-rays, which hardly see H and put it too near the atom that it is bonded to."], "notes_on_the_results": {"notes": ["DFT reaches this structure both by itself and after a learned potential has taken the relaxation's first steps. No distortion of lower symmetry was looked for, except any that an order of spins or orbitals brings, so the crystal may be unstable against one.", "Its volume ends 7% smaller than in the measured structure from which it began. The calculation leaves out thermal and zero-point expansion.", "The strongest bonds, judged by their lengths, form separate C₂₄H₁₉O₅NS groups, and the shortest contact between those is H–H at 2.12 Å. Between atoms other than H it is C–O at 2.99 Å.", "No moments survive from a start with parallel spins.", "The band gap is indirect, from the zone-boundary point k = (0, 0.5, 0.5) to the zone-boundary point k = (0.5, 0, 0.5). The least direct gap lies at the zone-boundary point k = (0, 0.5, 0.5). Here k is in the reciprocal axes of the conventional cell."]}, "run_times": {"relaxation_and_ground_state": ["The learned potential PET-MAD, first guess at the structure, which DFT may not use (50 atoms): 29 s on 4 vCPUs (Intel Xeon).", "r²SCAN+rVV10 single point, 2 runs (50 atoms, 24 k-points, spin-polarised): 21 to 22 s each on 16 vCPUs (AMD EPYC).", "r²SCAN+rVV10 relaxation, 5 runs (50 atoms): from 12 s (24 k-points, 2 steps) to 34 s (96 k-points, 2 steps) on 16 vCPUs (AMD EPYC), summing to 2.0 min.", "r²SCAN+rVV10 single point with band energies, 2 runs (50 atoms, 24 k-points): 20 s (bands at 45 k-points) and 23 s (bands at 81 k-points) on 16 vCPUs (AMD EPYC).", "Together these used 56 vCPU-minutes."]}}